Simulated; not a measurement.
{"formula": "KNa2O(OH)", "space_group": "I4mm", "property": "point defect", "of": {"defect": "K on Na's site"}, "method": {"name": "r²SCAN supercell at one k-point, searched from several starting structures in PBEsol, corrected for its size, and set against HSE06's band edges", "program": "VASP 6.6.1, with our DFT code for the band edges and the permittivity, and pydefect 0.10.1 for the correction"}, "notes": ["Charges from +2 to −2 were calculated, in a supercell of 54 atoms whose images lie 9.8 Å apart. There, at one mean-value k-point, away from Γ, VASP relaxed 13 defect structures with PBEsol, and then, with r²SCAN, the best at each charge that the defect held. A relaxation stops, often at its first step in the second functional, once it is predicted to gain under 4 meV more in the first or 8 meV in the second, and that gain is counted. One that runs out of steps may have up to 50 meV left. The size correction (after Kumagai and Oba) uses a static permittivity of 8.2 to 14.2 by axis.", "An electron that might trap itself beside it wasn't sought. Only the nearest neighbours are listed, so longer bonds may be left out.", "The remaining notes are on the crystal's structure and ground state.", "The gap in r²SCAN is typically 20 to 30% too narrow, by our tests."], "caution": "Some of these results are doubtful; see the notes after them.", "values": {"stable_charges": null, "transition_levels": null}, "structure": {"cell": {"a": 3.901, "c": 10.448}, "sites": [["K", "2a", 0, 0, 0], ["Na", "4b", 0, 0.5, 0.2416], ["O", "2a", 0, 0, 0.364], ["O", "2a", 0, 0, 0.6302], ["H", "2a", 0, 0, 0.4601]], "relaxed_in": "r²SCAN", "starting_structure": "a calculated one, made by putting other elements into a structure from the Materials Project or the Crystallography Open Database and relaxing it with the learned potential PET-OMat"}, "ground_state": {"method": "r²SCAN", "program": "our DFT code", "energy_above_hull_meV_per_atom": 41, "magnetic_order": "none"}, "notes_on_the_results": {"notes": ["The band edges are HSE06's, by our DFT code, 3.8 eV apart. Aligned by the mean electrostatic potential, HSE06's valence-band top lies 0.73 eV below r²SCAN's, and its conduction-band bottom 0.13 eV above r²SCAN's, whose gap is 2.98 eV with the supercell's settings. Unless it is said below, a deep level stays put while those edges move, so its depth changes by that edge's shift.", "The defect's levels aren't settled, since at a charge of +2 a run didn't finish or didn't settle.", "The study goes on without counting those runs of the defect, so none of the numbers below is settled. That leaves no calculated state at a charge of +2, though one there may be stable. It may lie far lower, so any formation energy below may be far too high, and any charge beyond those that were calculated is a guess. As the Fermi level rises through the gap, the defect's charge goes from +1 to 0. (+1/0) lies 1.04 eV above the valence-band top and 2.81 eV below the conduction-band bottom: its hole traps itself on a pair of O that were 3.72 Å apart. That comes from the closed shell's own orbital, counted from the band edge, which avoids the self-interaction that spreads such a carrier. This level moves with that edge, so HSE06's shift is no part of its depth. This study doesn't try the perfect crystal, which may trap a hole as deeply by itself.", "At a charge of 0, it has 4 O at 2.48 to 2.54 Å and 4 Na at 2.81 Å, where Na had 4 O at 2.27 to 2.33 Å and 4 Na at 2.76 Å. At a charge of +1 the defect has the trapped hole. It is shared by two O, which close from 3.72 to 3.34 Å and hold 49% and 26% of its orbital.", "Formation energy, not settled: 0.84 eV with the Fermi level in mid-gap (−0.20 eV at the valence-band top and 0.84 eV at the conduction-band bottom), under the conditions of growth that favour the defect most, with chemical potentials, counted from the elements at 0 K, of 0.00 eV for K and −0.28 eV for Na, in equilibrium with solid Na₂O from the Materials Project and solid K₂O from the Materials Project. Under the conditions that favour it least, it costs 0.29 eV more. Where the energy is below zero, the defect would form until it had moved the Fermi level. These energies put the crystal 41 meV per atom above its competing phases of other formulas, so it is taken as level with them, which narrows the chemical potentials' range or fixes them.", "At a charge of +1 the defect can capture an electron from the conduction-band bottom, which frees 2.81 eV. Its luminescence isn't settled, since its levels aren't, so these numbers are only for information. The atoms then move, by 5.0 amu^½ Å in mass-weighted distance, and give 1.01 eV to phonons, so the emission peaks at 1.79 eV. Of that relaxation, 0.61 eV is the correction for the cell's size, mostly for the ions' polarisation beyond it. The motion and its forces are only those within the cell. By the forces that set off that motion, the phonons' mean energy is 75 meV, and so the Huang–Rhys factor is 13. That makes the band 0.65 eV wide at half its height in the cold, and 0.69 eV at 300 K. The two states' parabolas cross 0.79 eV up, which is the classical barrier to capture without light. Any error in HSE06's gap passes into these energies."], "on_the_method": {"known_error": "This sort of defect wasn't checked systematically, but donors' levels deeper than 0.1 eV were 0.4 eV from measured ones on average, and anion vacancies' 0.6 eV; formation energies were 0.5 eV off for Schottky and Frenkel pairs, nearly all in halides, and a like calculation of neutral oxygen vacancies was 0.8 eV off."}}, "run_times": {"this_property": ["Our DFT code, r²SCAN single point (6 atoms, 128 k-points): 5 s on 4 vCPUs (Intel Xeon).", "Our DFT code, HSE06 single point with band energies, 2 runs (6 atoms, 147 k-points): 2.6 min (bands at 2 k-points) and 2.7 min (bands at 1 k-point) on 16 vCPUs (Intel Xeon).", "Our DFT code, r²SCAN single point with band energies (6 atoms, 243 k-points, bands at 4 k-points): 5 s on 4 vCPUs (Intel Xeon).", "Our DFT code, r²SCAN DFPT Γ-point phonons, permittivity and Born charges with their ground state (6 atoms, 128 k-points, further k-points of its own for the field's response): 17 s on 4 vCPUs (Intel Xeon).", "pydefect, finite-size charge corrections, 15 runs: 2 to 3 s each on 4 vCPUs (AMD EPYC), summing to 35 s.", "Its runs, timed or not, include those on the perfect crystal, and any on an element, but not those behind its hull of competing phases."]}}